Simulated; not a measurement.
{"step": "TaBr* + H* → Ta* + HBr*", "face": "TaSi₂(10-12)", "about": "Part of a network of reactions for the thermal atomic layer deposition of TaSi2 on itself. The slab was cut from the crystal at rev-vdW-DF2's lattice (a = 4.800, c = 6.586 Å), and is 7.6 Å thick, with its lowest 52% of atoms held and Si outermost. In rev-vdW-DF2 it had the lowest surface energy of 24 endings of 6 low-index faces that aren't polar, each in its smallest cell, at chemical potentials midway between those of the film's equilibria with its two neighbouring solids. In rev-vdW-DF2's tests of this slab with Cl, CO and an adatom, a finer k-mesh than the energies' moved an energy of adsorption by up to 0.009 eV (0.6%), a wider cell (where the site was the same) by 0.01 eV (0.7%), and more held layers by 0.06 eV (3.8%), where the percentages are of those energies' mean size.", "method": "Plane-wave PAW DFT in our DFT code. rev-vdW-DF2 made the structures and vibrations, from starts that learned potentials proposed, and r²SCAN+rVV10, optB88-vdW and RPBE are single points on those structures. optB88-vdW is close kin to rev-vdW-DF2, so their agreement shows little, and RPBE has no dispersion, so it binds large fragments too weakly. A star marks what is adsorbed. Each fragment is alone in its cell on a clean face, where a film that grows is crowded and rough. Energies are electronic, with no zero-point energy unless they say so. The slab is Ta27Si60, with its lowest 45 atoms held, in a cell of 1.53 nm² by 25 Å, with a dipole correction. Its k-mesh is 2×2 shifted for structures and 3×3 shifted for energies, which are extrapolated from a Gaussian smearing of 0.2 eV. Each energy had a search for lower electronic states. rev-vdW-DF2's also tested for a magnet, and the other methods have spin only where it found one. Wavenumbers are with the slab held still, so by the reduced mass the stretch of a bond to one of its atoms is too low, by up to about half where that atom is much the lighter. Reactants and products are each at their lowest found, and apart, from runs that aren't among those timed here. Atoms count as bonded within 1.22 times the sum of their covalent radii plus 0.1 Å, and hollows of different stacking aren't told apart.", "search": "The learned potential PET-MAD began 18 scans and 40 guesses with the bonds half made, and refined the lowest, which it also tried at 24 other places. Another learned potential climbed from 32 copies of the lowest tops. DFT tried 2 of the lowest paths, and a lower one may exist. Moves between sites and conformers are taken to be faster than the step. One calculator jumped between all these structures, which is the likely cause of any warning on its trajectory's energy.", "known_errors": ["Against 15 barriers of small molecules on Ru, Rh, Ir and NiAl, derived from measurements (three are those of functionals that match molecular beams, one of them RPBE), the mean absolute error was 0.41 eV (46% of the mean size) in rev-vdW-DF2, 0.50 (55%) in r²SCAN+rVV10, 0.35 (39%) in optB88-vdW and 0.16 (18%) in RPBE. On average rev-vdW-DF2 put the 7 from the gas 0.56 eV (77%) too low, the 5 splittings on the surface 0.29 eV (31%) too low and the 3 recombinations 0.28 eV (22%) too high. In rev-vdW-DF2, 29 differences between them of over 0.2 eV (0.87 on average) were 58% off, and 86% had the right sign. So rev-vdW-DF2 missed our pass mark (0.2 eV and 25%, with differences under 50% off and 85% right in sign). RPBE met it. Trends between faces are barely tested. No measured case had a halogen, a precursor or a large ligand, or was on Mo or a silicide.", "In all 26 whole reactions that were checked against tabulated enthalpies (of metal halides, carbonyls and RuO₄), all four methods put the way from the gaseous precursor to the film too far uphill, by a mean 1.6 to 1.9 eV a molecule (47% to 57% of the mean size). Their spread doesn't show this error, and how it's shared among the steps is unknown.", "A random 162 steps were searched again on PET-MAD alone, about three times as hard and from another seed. In rev-vdW-DF2 its top was over 0.1 eV lower (about 14% of a typical barrier) in 24, and that much higher in 11. Only 10 of the lower ones were converged saddles that lead to the products, and those were at most 0.5 eV lower.", "As a test of the program alone, VASP made r²SCAN+rVV10 single points on the same structures for 1099 steps of smaller fragments without spin. Its barriers differed from our DFT code's by a mean 0.004 eV (0.6% of their mean size), and by at most 0.03."], "outcome": "The top is a saddle that was converged on DFT's forces, with a negative curvature along its mode. DFT relaxations from its two sides gave the structures before and after it. Those could stop at 0.05 eV/Å, so either may be a shelf and no true minimum. The saddle's mode hardly changes the reacting Ta–Br or Br–H distance, so it's mainly another motion, such as a turn, a slide or an approach to the slab.", "top_above_the_reactants_eV": {"rev-vdW-DF2": 2.78, "r²SCAN+rVV10": 3.05, "optB88-vdW": 2.78, "RPBE": 2.64, "range": "0.41 eV, 15% of their mean size (0.27 eV without RPBE)"}, "reaction_energy_eV": {"rev-vdW-DF2": 2.74, "r²SCAN+rVV10": 3.02, "optB88-vdW": 2.73, "RPBE": 2.66, "range": "0.36 eV, 13% of their mean size (0.29 eV without RPBE)", "signs": "agree"}, "rates": {"about": "By transition-state theory, at kT/h over the highest in free energy of the top and the two sides, with no tunnelling, diffusion or count of equivalent paths. Where two fragments meet, a constant is per site, and is to be multiplied by both coverages. The adsorbate's atoms vibrate harmonically on a rigid slab, with imaginary modes and those under 50 cm⁻¹ raised to that, which understates the entropy of what is loosely bound.", "°C": [200, 300, 400], "forward": {"rev-vdW-DF2_zero_point_change_to_the_top_eV": -0.04, "rev-vdW-DF2_prefactor_over_the_top_at_300_°C_per_s": "8.0e+13", "log10_rate_constant_per_s": {"rev-vdW-DF2": [-15.4, -10.2, -6.6], "r²SCAN+rVV10": [-18.3, -12.6, -8.6], "optB88-vdW": [-15.4, -10.2, -6.6], "RPBE": [-14.2, -9.2, -5.6], "range": [4.1, 3.4, 3.0], "range_without_RPBE": [2.9, 2.4, 2.0]}}, "backward": {"rev-vdW-DF2_zero_point_change_to_the_top_eV": -0.01, "rev-vdW-DF2_prefactor_over_the_top_at_300_°C_per_s": "9.7e+12", "log10_rate_constant_per_s": {"rev-vdW-DF2": [12.6, 12.7, 12.8], "r²SCAN+rVV10": [12.8, 12.8, 12.9], "optB88-vdW": [12.5, 12.6, 12.7], "RPBE": [13.0, 13.1, 13.1], "range": [0.5, 0.5, 0.4], "range_without_RPBE": [0.3, 0.2, 0.2]}}}, "in_rev-vdW-DF2": {"apart": {"TaBr*": "Ta to 5 Si and 2 Ta", "H*": "H to 1 Si and 1 Ta", "Ta*": "Ta to 5 Si and 2 Ta", "HBr*": "no bond to the slab"}, "along_the_path": {"before": {"eV_against_the_top_on_the_structures_mesh": -2.72, "parting_Ta1–Br2_Å": 2.45, "forming_Br2–H3_Å": 3.2, "bonded": "Ta to 5 Si and 2 Ta; H to 1 Ta"}, "top": {"eV_against_the_top_on_the_structures_mesh": 0.0, "parting_Ta1–Br2_Å": 4.81, "forming_Br2–H3_Å": 1.45, "bonded": "Ta to 5 Si and 2 Ta"}, "after": {"eV_against_the_top_on_the_structures_mesh": 0.0, "parting_Ta1–Br2_Å": 5.05, "forming_Br2–H3_Å": 1.46, "bonded": "Ta to 5 Si and 2 Ta"}}, "at_the_top": {"bonds_to_the_slab_Å": {"Ta1–Si(s)": [2.45, 2.53, 2.61, 2.65, 2.7], "Ta1–Ta(s)": [3.0, 3.16]}, "own_bonds_Å": {"Br2–H3": 1.45}, "bader_charge_e": 0.54, "bader_charges_e": {"Ta1": 0.62, "Br2": -0.19, "H3": 0.11}, "work_function_eV": {"clean": 4.94, "with_it": 4.78}, "d_band_centre_of_the_bonded_atoms_when_clean_eV": 0.62, "largest_move_of_a_slab_atom_Å": 0.29, "wavenumbers_cm-1": "110i 2i 16 37 88 136 158 168 2273", "structure_Å": "Ta1 0.00 0.00 0.75; Br2 -0.66 3.96 3.40; H3 -0.55 3.78 1.96; Si(s) -0.14 0.16 -1.69; Ta(s) -2.52 -0.74 -0.72; Ta(s) 0.63 2.70 -0.77; Si(s) 1.70 -1.39 -0.68; Si(s) -0.72 -2.49 0.01; Si(s) 2.37 0.95 0.02; Si(s) -1.77 1.69 0.13"}}, "run_times": ["a search for a fragment's poses with the learned potential PET-MAD (89 atoms): 300 s on 16 vCPUs (AMD EPYC).", "a search for a step's saddles with the learned potential PET-MAD (90 atoms): 1,637 s on 16 vCPUs (AMD EPYC).", "rev-vdW-DF2 search for a saddle and its ends in our DFT code, with the learned potential PET-MAD choosing the steps, 2 runs (90 atoms): 333 to 1,112 s each on 16 vCPUs (AMD EPYC).", "rev-vdW-DF2 relaxation of a slab in our DFT code (87 atoms): 36 s on 16 vCPUs (AMD EPYC).", "rev-vdW-DF2 single point on a slab in our DFT code, with a search for lower electronic states, 3 runs (87 to 90 atoms): 24 to 443 s each on 16 vCPUs (AMD EPYC).", "r²SCAN+rVV10 single point on a slab in our DFT code, with a search for lower electronic states, 2 runs (87 to 90 atoms): 135 to 291 s each on 16 vCPUs (AMD EPYC).", "optB88-vdW single point on a slab in our DFT code, with a search for lower electronic states, 2 runs (87 to 90 atoms): 43 to 111 s each on 16 vCPUs (AMD EPYC).", "RPBE single point on a slab in our DFT code, with a search for lower electronic states, 2 runs (87 to 90 atoms): 48 to 63 s each on 16 vCPUs (AMD EPYC).", "searches for saddles and their ends with a learned potential, and not DFT (90 atoms): 41 s on one shared H100.", "rev-vdW-DF2 force constants of an adsorbate by finite differences in our DFT code (90 atoms): 414 s on 16 vCPUs (AMD EPYC)."]}